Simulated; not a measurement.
{"series": "Guests making the same hops into vacancies of amorphous Co₆₉W₁₄P₁₇: hop 4, between sites of Co", "what_changes": "the guest", "about": "These values are gathered from the members' own records, and the series may have further members that aren't given here. A pair of members is compared in the methods that have both. The methods disagree on it if two put it in opposite orders, each by more than any stated margin, and it's otherwise too close to tell if one is within that margin. Signs are counted likewise. A percentage is null where the mean size is within the margin. Agreement between methods doesn't show that they're right.", "quantities": [{"quantity": "the energy of putting the guest on that site, against both elements, in eV", "methods_and_checks": ["Plane-wave PAW DFT, on paths that a learned potential proposed, in cells of 100 to 120 atoms that learned potentials quenched. The other methods are single points on them, and PBEsol's and RPBE's are scaled to their own volumes. This missed its check. In 16 cases in Pd–Cu–Si and Fe–Ni–B glasses, changes between guests in the main method's mean activation over the host's own atom were set against those in measured activation energies of diffusion (as tabulated by Faupel et al., Rev. Mod. Phys., 2003). They were off by a mean of 0.92 eV, or 105% of their measured size, and 20 of the 45 over 0.3 eV had the right sign. No barrier, binding, substitution energy or vacancy's energy was checked by itself. Sites differ, and one guest's barriers in one host scatter by a median 60% of their mean."], "members": [{"member": "Li"}, {"member": "Be"}, {"member": "B"}, {"member": "Na"}, {"member": "Mg"}, {"member": "Al"}, {"member": "Si"}, {"member": "P"}, {"member": "K"}, {"member": "Ti"}, {"member": "Cr"}, {"member": "Mn"}, {"member": "Fe"}, {"member": "Ni"}, {"member": "Cu"}, {"member": "Zn"}, {"member": "Ga"}, {"member": "Ge"}, {"member": "Y"}, {"member": "Zr"}, {"member": "Nb"}, {"member": "Mo"}, {"member": "Ru"}, {"member": "Rh"}, {"member": "Pd"}, {"member": "Ag"}, {"member": "In"}, {"member": "Sn"}, {"member": "Sb"}, {"member": "La"}, {"member": "Hf"}, {"member": "Ta"}, {"member": "W"}, {"member": "Re"}, {"member": "Ir"}, {"member": "Pt"}, {"member": "Au"}, {"member": "Bi"}]}, {"quantity": "the guest's binding to the vacancy, positive where they attract, in eV", "methods_and_checks": ["Plane-wave PAW DFT, on paths that a learned potential proposed, in cells of 100 to 120 atoms that learned potentials quenched. The other methods are single points on them, and PBEsol's and RPBE's are scaled to their own volumes. This missed its check. In 16 cases in Pd–Cu–Si and Fe–Ni–B glasses, changes between guests in the main method's mean activation over the host's own atom were set against those in measured activation energies of diffusion (as tabulated by Faupel et al., Rev. Mod. Phys., 2003). They were off by a mean of 0.92 eV, or 105% of their measured size, and 20 of the 45 over 0.3 eV had the right sign. No barrier, binding, substitution energy or vacancy's energy was checked by itself. Sites differ, and one guest's barriers in one host scatter by a median 60% of their mean."]}, {"quantity": "the hop's barrier, in eV", "methods_and_checks": ["Plane-wave PAW DFT, on paths that a learned potential proposed, in cells of 100 to 120 atoms that learned potentials quenched. The other methods are single points on them, and PBEsol's and RPBE's are scaled to their own volumes. This missed its check. In 16 cases in Pd–Cu–Si and Fe–Ni–B glasses, changes between guests in the main method's mean activation over the host's own atom were set against those in measured activation energies of diffusion (as tabulated by Faupel et al., Rev. Mod. Phys., 2003). They were off by a mean of 0.92 eV, or 105% of their measured size, and 20 of the 45 over 0.3 eV had the right sign. No barrier, binding, substitution energy or vacancy's energy was checked by itself. Sites differ, and one guest's barriers in one host scatter by a median 60% of their mean."], "members": [{"member": "Li"}, {"member": "Be"}, {"member": "B"}, {"member": "Na"}, {"member": "Mg"}, {"member": "Al"}, {"member": "Si"}, {"member": "P"}, {"member": "K"}, {"member": "Ti"}, {"member": "Cr"}, {"member": "Mn"}, {"member": "Fe"}, {"member": "Co"}, {"member": "Ni"}, {"member": "Cu"}, {"member": "Zn"}, {"member": "Ga"}, {"member": "Ge"}, {"member": "Y"}, {"member": "Zr"}, {"member": "Nb"}, {"member": "Mo"}, {"member": "Ru"}, {"member": "Rh"}, {"member": "Pd"}, {"member": "Ag"}, {"member": "In"}, {"member": "Sn"}, {"member": "Sb"}, {"member": "La"}, {"member": "Hf"}, {"member": "Ta"}, {"member": "W"}, {"member": "Re"}, {"member": "Ir"}, {"member": "Pt"}, {"member": "Au"}, {"member": "Bi"}]}, {"quantity": "the energy of forming the vacancy beside the guest and making the hop, over that for the host's own atom, in eV", "methods_and_checks": ["Plane-wave PAW DFT, on paths that a learned potential proposed, in cells of 100 to 120 atoms that learned potentials quenched. The other methods are single points on them, and PBEsol's and RPBE's are scaled to their own volumes. This missed its check. In 16 cases in Pd–Cu–Si and Fe–Ni–B glasses, changes between guests in the main method's mean activation over the host's own atom were set against those in measured activation energies of diffusion (as tabulated by Faupel et al., Rev. Mod. Phys., 2003). They were off by a mean of 0.92 eV, or 105% of their measured size, and 20 of the 45 over 0.3 eV had the right sign. No barrier, binding, substitution energy or vacancy's energy was checked by itself. Sites differ, and one guest's barriers in one host scatter by a median 60% of their mean."], "members": [{"member": "Li"}, {"member": "Be"}, {"member": "B"}, {"member": "Na"}, {"member": "Mg"}, {"member": "Al"}, {"member": "Si"}, {"member": "P"}, {"member": "K"}, {"member": "Ti"}, {"member": "Cr"}, {"member": "Mn"}, {"member": "Fe"}, {"member": "Ni"}, {"member": "Cu"}, {"member": "Zn"}, {"member": "Ga"}, {"member": "Ge"}, {"member": "Y"}, {"member": "Zr"}, {"member": "Nb"}, {"member": "Mo"}, {"member": "Ru"}, {"member": "Rh"}, {"member": "Pd"}, {"member": "Ag"}, {"member": "In"}, {"member": "Sn"}, {"member": "Sb"}, {"member": "La"}, {"member": "Hf"}, {"member": "Ta"}, {"member": "W"}, {"member": "Re"}, {"member": "Ir"}, {"member": "Pt"}, {"member": "Au"}, {"member": "Bi"}]}]}